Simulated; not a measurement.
{"formula": "WSb2O6", "space_group": "P-1", "property": "Mössbauer parameters", "of": {"nucleus": "121Sb"}, "method": {"name": "r²SCAN", "program": "dft", "known_error": "In our tests its isomer shifts missed 16 measured ones by 0.5 mm/s on average, and its quadrupole couplings missed 83 measured ones of various elements, three of them Sb's, by 10% in the median."}, "notes": ["The parameters are for atoms at rest. Velocities are for the γ ray of 37.13 keV. The coupling is eQVzz, for the ground level's tabulated quadrupole moment Q of −543 mb (Stone, IAEA, INDC(NDS)-0833, 2021). A site's number counts its element's sites in the structure's order.", "The isomer shift is against InSb, from the density at the nucleus by a straight line that is fitted to the measured shifts of 16 sites. In our tests that line put InSb itself at +0.47 mm/s, and not at zero. How well it ranks similar crystals hasn't been tested.", "Spin–orbit coupling is left out, which can move the gradients at and beside W and Sb. In our tests it moved some heavy elements' by next to nothing, and Bi's in Bi₂Se₃ by over half.", "The remaining notes are on the crystal's structure and ground state.", "The gap in r²SCAN is typically 20 to 30% too narrow, by our tests."], "structure": {"cell": {"a": 7.471, "b": 7.501, "c": 10.252, "alpha": 70.81, "beta": 71.17, "gamma": 83.31}, "sites": [["W", "2i", 0.2277, 0.2714, 0.0107], ["W", "2i", 0.2681, 0.7734, -0.0002], ["Sb", "2i", 0.0683, 0.1255, 0.671], ["Sb", "2i", 0.1279, 0.5683, 0.6682], ["Sb", "2i", 0.3787, 0.9235, 0.3335], ["Sb", "2i", 0.425, 0.374, 0.3319], ["O", "2i", 0.0246, 0.7439, 0.9432], ["O", "2i", 0.0895, 0.7337, 0.1866], ["O", "2i", 0.1241, 0.8023, 0.434], ["O", "2i", 0.1942, 0.3774, 0.5635], ["O", "2i", 0.2424, 0.0895, 0.1852], ["O", "2i", 0.2504, 0.4747, 0.0599], ["O", "2i", 0.2453, 0.0253, 0.9435], ["O", "2i", 0.2659, 0.4031, 0.813], ["O", "2i", 0.3079, 0.1173, 0.4354], ["O", "2i", 0.3833, 0.69, 0.5626], ["O", "2i", 0.4011, 0.7576, 0.8147], ["O", "2i", 0.4749, 0.7541, 0.0577]], "relaxed_in": "r²SCAN", "starting_structure": "a calculated one from the Materials Cloud three-dimensional crystals database, as copied in the data set Massive Atomic Diversity"}, "values": {"sites": {"Sb1": {"isomer_shift_mm_per_s": -4.6, "quadrupole_coupling_mm_per_s": 16.4, "Vzz_1e21_V_per_m2": -37.4, "asymmetry": 0.35, "Vzz_axis": "at 46° to its shortest bond (to O)"}, "Sb2": {"isomer_shift_mm_per_s": -4.73, "quadrupole_coupling_mm_per_s": 16.26, "Vzz_1e21_V_per_m2": -37.1, "asymmetry": 0.36, "Vzz_axis": "at 44° to its shortest bond (to O)"}, "Sb3": {"isomer_shift_mm_per_s": -4.72, "quadrupole_coupling_mm_per_s": 16.54, "Vzz_1e21_V_per_m2": -37.7, "asymmetry": 0.41, "Vzz_axis": "at 46° to its shortest bond (to O)"}, "Sb4": {"isomer_shift_mm_per_s": -4.79, "quadrupole_coupling_mm_per_s": 16.5, "Vzz_1e21_V_per_m2": -37.6, "asymmetry": 0.4, "Vzz_axis": "at 45° to its shortest bond (to O)"}}, "mean_isomer_shift_mm_per_s": -4.71}, "ground_state": {"method": "r²SCAN", "program": "dft", "energy_above_hull_meV_per_atom": 0, "magnetic_order": "none"}, "notes_on_the_results": {"notes": ["By Löwdin's projections, Sb1's valence shell holds 1.72 s and 1.82 p electrons, of which the p orbital along the axis of Vzz holds 0.82 electrons, and the two across it 0.50 each on average; Sb3's valence shell holds 1.72 s and 1.83 p electrons, of which the p orbital along the axis of Vzz holds 0.81 electrons, and the two across it 0.51 each on average; Sb4's valence shell holds 1.72 s and 1.82 p electrons, of which the p orbital along the axis of Vzz holds 0.81 electrons, and the two across it 0.50 each on average. These counts move charge from anions to cations, so they compare only between sites with like neighbours, and to about 0.03 electron. In our tests such counts followed large changes of a gradient, but not always those of about 10%. In a few test crystals an s electron was worth about −19 mm/s of shift, and a p electron +1."]}, "run_times": {"this_property": ["r²SCAN single point with electric field gradients (36 atoms, 84 k-points): 19 s on 16 vCPUs (AMD EPYC).", "r²SCAN single point (36 atoms, 84 k-points): 39 s on 16 vCPUs (AMD EPYC).", "Together these used 15 vCPU-minutes."]}}